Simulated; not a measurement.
{"formula": "CuAl", "space_group": "Cm", "property": "electric field gradients and quadrupole couplings", "method": {"name": "r²SCAN", "program": "dft", "known_error": "In our tests on 74 crystals, 83 quadrupole couplings of various elements lay typically 10% from the measured ones, and within 25% four times in five, though small ones can be far off."}, "notes": ["The gradients are for atoms at rest. Vzz is the tensor's principal value of largest size. A coupling is the size of eQVzz/h, for the isotope's tabulated quadrupole moment Q (Stone, IAEA, INDC(NDS)-0833, 2021). A site's number counts its element's sites in the structure's order."], "caution": "Some of these results are doubtful; see the notes after them.", "values": {"sites": {"Cu1": {"Vzz_1e21_V_per_m2": 0.61, "asymmetry": 0.26, "Vzz_axis": "at 38° to its shortest bond (to Al)", "isotope": "63Cu", "quadrupole_coupling_size_MHz": 3.25, "highest_NQR_line_MHz": 1.65}, "Cu2": {"Vzz_1e21_V_per_m2": 1.18, "asymmetry": 0.51, "Vzz_axis": "at 43° to its shortest bond (to Al)", "isotope": "63Cu", "quadrupole_coupling_size_MHz": 6.3, "highest_NQR_line_MHz": 3.28}, "Cu3": {"Vzz_1e21_V_per_m2": 0.63, "asymmetry": 0.76, "Vzz_axis": "at 14° to its shortest bond (to Al)", "isotope": "63Cu", "quadrupole_coupling_size_MHz": 3.35, "highest_NQR_line_MHz": 1.83}, "Al1": {"Vzz_1e21_V_per_m2": -0.47, "asymmetry": 0.87, "isotope": "27Al", "quadrupole_coupling_size_MHz": 1.67, "highest_NQR_line_MHz": 0.45}, "Al2": {"Vzz_1e21_V_per_m2": 0.95, "asymmetry": 0.98, "isotope": "27Al", "quadrupole_coupling_size_MHz": 3.38, "highest_NQR_line_MHz": 0.898}, "Al3": {"Vzz_1e21_V_per_m2": -0.74, "asymmetry": 0.22, "isotope": "27Al", "quadrupole_coupling_size_MHz": 2.61, "highest_NQR_line_MHz": 0.774}}}, "structure": {"cell": {"a": 9.355, "b": 2.772, "c": 6.288, "beta": 105.08}, "sites": [["Cu", "2a", 0, 0, 0], ["Cu", "2a", 0.0716, 0, 0.6037], ["Cu", "2a", 0.3852, 0, 0.271], ["Al", "2a", 0.3609, 0, 0.6701], ["Al", "2a", 0.6626, 0, 0.3267], ["Al", "2a", 0.7174, 0, 0.9316]], "relaxed_in": "r²SCAN", "starting_structure": "a calculated one from the Alexandria database"}, "ground_state": {"method": "r²SCAN", "program": "dft", "energy_above_hull_meV_per_atom": 67, "magnetic_order": "none"}, "notes_on_the_results": {"notes": ["At Cu1, a coarser mesh of k-points changes the gradient by 6%.", "At Cu2, a coarser mesh of k-points changes the gradient by 5%.", "At Cu3, a coarser mesh of k-points changes the gradient by 9%.", "By Löwdin's projections, Cu1's d orbitals hold 9.71 electrons, and dxy + dx²−y² − (dxz + dyz)/2 − dz² is +0.03, with z along the axis of Vzz; Cu2's d orbitals hold 9.71 electrons, and dxy + dx²−y² − (dxz + dyz)/2 − dz² is +0.03, with z along the axis of Vzz; Cu3's d orbitals hold 9.73 electrons, and dxy + dx²−y² − (dxz + dyz)/2 − dz² is +0.03, with z along the axis of Vzz. These counts move charge from anions to cations, so they compare only between sites with like neighbours, and to about 0.03 electron. A positive imbalance makes Vzz more positive, but uneven p orbitals, which aren't counted, often outweigh it.", "At Al1, Al2 and Al3, a coarser mesh of k-points may change the gradient by up to a quarter, or by 0.04 × 10²¹ V/m² where it is small.", "Where the asymmetry is near 1, Vzz's sign and axis say little.", "The remaining notes are on the crystal's structure and ground state.", "The crystal lies 67 meV per atom above another structure of this formula, a measured one (COD 9017528) in space group C2/m."]}, "run_times": {"this_property": ["r²SCAN single point with electric field gradients, 2 runs (6 atoms): 19 s (2,450 k-points) and 38 s (5,400 k-points) on 16 vCPUs (AMD EPYC).", "r²SCAN single point (6 atoms, 1,152 k-points): 41 s on 4 vCPUs (AMD EPYC).", "Together these used 18 vCPU-minutes."]}}